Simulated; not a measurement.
{"formula": "Fr2NbSCl5", "space_group": "I4mm", "property": "relaxed structure and formation energy", "method": {"name": "r²SCAN+rVV10", "program": "dft", "known_error": "On compounds with a large volume per atom in our tests, it missed measured formation enthalpies by 0.06 eV per atom and volumes by 1.7% on average."}, "notes": ["A learned potential took the relaxation's first steps, and DFT finished it. No distortion of lower symmetry was looked for, except any that an order of spins or orbitals brings, so the crystal may be unstable against one.", "The values with spin–orbit coupling rest on a further run, with no atom moved. All the others leave it out.", "The hull is built from a list of measured and predicted phases of these elements, in the same method. Most of those were relaxed by a learned potential and then loosely by DFT, which in a few left the potential's cell as it was.", "A label such as Cl1 counts that element's sites, in the structure's order.", "Our list of phases has no other structure of this formula, so none was compared.", "Nearly all the compounds of Fr from which the hull is built are copies of like elements' compounds, so a missing competing phase is likelier than usual.", "Francium has no stable isotope, so this crystal is radioactive.", "The gap of a halide in r²SCAN+rVV10 is typically 25 to 35% too narrow, by our tests."], "structure": {"cell": {"a": 7.284, "c": 10.531}, "sites": [["Fr", "4b", 0, 0.5, 0], ["Nb", "2a", 0, 0, 0.2294], ["S", "2a", 0, 0, 0.021], ["Cl", "2a", 0, 0, 0.4767], ["Cl", "8c", 0.2339, 0.2339, 0.2525]], "relaxed_in": "r²SCAN+rVV10", "before_relaxation": {"source": "a guess, made by putting other elements into another crystal's structure, with its cell estimated from like compounds, by learned potentials and a fit to DFT's volumes", "space_group": "I4mm", "cell": {"a": 7.353, "c": 10.752}, "sites": [["Fr", "4b", 0, 0.5, 0], ["Nb", "2a", 0, 0, 0.2275], ["S", "2a", 0, 0, 0.0195], ["Cl", "2a", 0, 0, 0.4738], ["Cl", "8c", 0.2342, 0.2342, 0.2505]]}}, "values": {"formation_energy_eV_per_atom": -1.904, "energy_above_hull_meV_per_atom": 0, "band_gap_eV": 2.21, "gap_is_direct": false, "least_direct_gap_eV": 2.31, "density_g_per_cm3": 4.45, "volume_Å3_per_atom": 31.04, "magnetic_order": "none", "formation_energy_with_spin_orbit_eV_per_atom": -1.905, "band_gap_with_spin_orbit_eV": 2.18, "least_direct_gap_with_spin_orbit_eV": 2.29, "dimensions_of_bonding": 3, "is_polar": true, "nearest_neighbours_Å": {"Nb–S": 2.19, "Nb–Cl": 2.42, "Fr–S": 3.65}, "neighbours": {"Fr": "2 S at 3.65 Å and 10 Cl (2 at 3.65, 4 at 3.67 and 4 at 3.71 Å) [FrS₂Cl₁₀ cuboctahedron]", "Nb": "1 S at 2.19 Å and 5 Cl (4 at 2.42 and 1 at 2.60 Å) [NbSCl₅ octahedron, uneven bonds, angles 84 to 96°]", "S": "1 Nb at 2.19 Å and 4 Fr at 3.65 Å", "Cl1": "1 Nb at 2.60 Å and 4 Fr at 3.65 Å", "Cl2": "1 Nb at 2.42 Å and 4 Fr (2 at 3.67 and 2 at 3.71 Å)"}, "lowest_mixture_of_other_formulas": [{"formula": "Fr2NbCl6", "space_group": "I4/mmm", "share_of_atoms": 0.5, "formation_energy_eV_per_atom": -2.025, "structure_is_by_analogy": true}, {"formula": "Fr5Nb2S4Cl9", "space_group": "Immm", "share_of_atoms": 0.444, "formation_energy_eV_per_atom": -1.803, "structure_is_by_analogy": true}, {"formula": "NbS2Cl2", "space_group": "C2/m", "share_of_atoms": 0.056, "formation_energy_eV_per_atom": -1.283, "structure_is_from": "the Materials Project"}], "energy_above_that_mixture_meV_per_atom": -19}, "notes_on_the_results": {"notes": ["The formation energy is relative to bcc Fr (a calculated form, as the solid has never been made), bcc Nb, orthorhombic S₈ and Cl₂ molecules.", "The relaxed crystal is itself among the listed phases, one built by analogy with a form of Cs₂NbSCl₅.", "No moments survive from a start with parallel spins.", "The band gap is indirect, from Γ to the zone-boundary point k = (0, 0, 1). The least direct gap lies at Γ. Here k is in the reciprocal axes of the conventional cell."]}, "run_times": {"relaxation_and_ground_state": ["The learned potential PET-MAD, first guess at the structure, which DFT may not use (9 atoms): 11 s on 4 vCPUs (AMD EPYC).", "r²SCAN+rVV10 single point, 3 runs (9 atoms): from 26 s (3×3×3 k-mesh) to 81 s (3×3×3 k-mesh, spin-polarised) on 4 vCPUs, summing to 2.8 min.", "r²SCAN+rVV10 relaxation (9 atoms, 3×3×3 k-mesh, 6 steps): 76 s on 4 vCPUs (AMD EPYC).", "r²SCAN+rVV10 single point with band energies, 2 runs (9 atoms, 75 k-points): 21 s (bands at 12 k-points) and 95 s (bands at 43 k-points) on 4 vCPUs.", "r²SCAN+rVV10+SOC single point with band energies (9 atoms, 3×3×3 k-mesh, bands at 9 k-points): 51 s on 16 vCPUs (Intel Xeon).", "Together these used 38 vCPU-minutes."]}}